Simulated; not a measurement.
{"formula": "Sr2MnSbO6", "space_group": "I4/m", "property": "band gap", "method": {"name": "HSE06, without phonons or spin–orbit coupling, but for the values that name the coupling", "program": "dft", "known_error": "In our tests on 44 magnetic insulators of 3d metals, HSE06 missed the measured gap, mostly an edge of absorption, by 0.7 eV on average, and was usually too wide."}, "notes": ["The least direct gap is taken within one spin.", "That is with the moments along c, and is only an estimate, since a magnet's band edges may be other states in the two methods.", "Coordinates of k are in the reciprocal axes of the conventional cell.", "The remaining notes are on the crystal's structure and ground state.", "r²SCAN+U can choose the wrong magnetic order, or give one to a crystal that really has none."], "values": {"band_gap_eV": 2.01, "gap_type": "indirect", "valence_top_at": "Γ", "conduction_bottom_at": "zone-boundary point k = (0.5, 0.5, 0.5)", "least_direct_gap_eV": 2.82, "least_direct_gap_at": "zone-boundary point k = (0.5, 0.5, 0.5)", "band_gap_with_spin_orbit_eV": 2.01, "sizes_of_the_largest_moments_within_atomic_spheres_μB": {"Mn": 3.33}}, "structure": {"cell": {"a": 5.459, "c": 8.385}, "sites": [["Sr", "4d", 0, 0.5, 0.25], ["Mn", "2a", 0, 0, 0], ["Sb", "2b", 0, 0, 0.5], ["O", "4e", 0, 0, 0.2665], ["O", "8h", 0.1999, 0.2915, 0]], "relaxed_in": "r²SCAN+U (U = 1.7 eV on Mn)", "starting_structure": "a calculated one from the Materials Project"}, "ground_state": {"method": "r²SCAN+U", "program": "dft", "energy_above_hull_meV_per_atom": 0, "band_gap_eV": 0.81, "band_gap_with_spin_orbit_eV": 0.81, "magnetic_order": "ferromagnetic"}, "notes_on_the_results": {"notes": ["Both edges belong to the majority spin.", "Spin–orbit coupling doesn't change the gap in r²SCAN+U on this structure, and so is taken not to change HSE06's.", "The remaining notes are on the crystal's structure and ground state.", "The gap depends on the magnetic order: on the k-points of the final runs in r²SCAN+U, an order with opposed spins at +8.4 meV per Mn has a gap about 0.5 eV wider than the given order's."]}, "run_times": {"this_property": ["HSE06 single point with band energies (10 atoms, 4×4×4 k-mesh, bands at 1 k-point, spin-polarised): 20 s on 16 vCPUs (AMD EPYC)."]}}